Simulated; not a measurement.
{"formula": "NbCoZn", "space_group": "P-62m", "property": "plasma frequency and Fermi velocity", "method": {"name": "r²SCAN", "program": "The DFT code and BoltzTraP2 26.3.1", "known_error": "In our tests on 28 metals, its plasma frequencies missed the measured ones by 13% in the median and were mostly too high, most of all in the magnets Fe and FeSn, at 1.7 and 2.6 times the measured."}, "notes": ["BoltzTraP2 interpolated the bands from 544 irreducible k-points. The sums over the Fermi surface are at 300 K, without spin–orbit coupling. The plasma frequency is Drude's, unscreened. All electrons are taken to have one mean free path λ, which isn't calculated. Correlations that make electrons heavier are left out.", "These are the figures of the magnetic order that is given, and can change much with that order.", "The remaining notes are on the crystal's structure and ground state.", "r²SCAN puts the magnetic metals Cr, Fe and Co too low in energy beside many of their compounds, so one that has been made can seem unstable, most of all where that element is among its competing phases.", "r²SCAN can give a metal moments that are too large, or that the real one lacks, and can choose the wrong order."], "caution": "The crystal's structure or ground state is in some doubt; see the notes after the results.", "structure": {"cell": {"a": 6.891, "c": 3.041}, "sites": [["Nb", "3f", 0.3865, 0, 0], ["Co", "1a", 0, 0, 0], ["Co", "2d", "1/3", "2/3", 0.5], ["Zn", "3g", 0.7241, 0, 0.5]], "relaxed_in": "r²SCAN", "starting_structure": "a calculated one from the Alexandria database"}, "values": {"plasma_frequency_eV": 2.01, "rms_fermi_velocity_1e5_m_per_s": 2.35, "resistivity_times_mean_free_path_1e-16_ohm_m2": 31.2, "lowest_plasma_frequency_eV": 1.94, "highest_plasma_frequency_eV": 2.14, "resistivity_times_mean_free_path_along_best_axis_1e-16_ohm_m2": 27.7, "resistivity_times_mean_free_path_along_worst_axis_1e-16_ohm_m2": 33.3, "spin_polarisation_of_current_percent": -13}, "ground_state": {"method": "r²SCAN", "program": "dft", "energy_above_hull_meV_per_atom": 106, "magnetic_order": "ferrimagnetic", "kind_of_order_is_decided_in_this_method": false}, "notes_on_the_results": {"notes": ["The plasma frequency is 1.94 eV in the ab plane and 2.14 along c, with a root mean square of 2.01.", "The resistivity times λ is 33.3 × 10⁻¹⁶ Ω m² in the ab plane and 27.7 along c, with a harmonic mean of 31.2.", "The mean plasma frequency is 1.32 eV for the majority spin and 1.51 eV for the minority spin, which add in squares. In these sums the two spins have 0.21 and 0.18 states per eV and atom, with root-mean-square velocities of 2.10 and 2.61 × 10⁵ m/s. With one relaxation time, the current's spin polarisation is 13%, in favour of the minority spin.", "The remaining notes are on the crystal's structure and ground state.", "The magnetic order is undecided, since most of the net moment is that of Co spins, alone or in chains or layers, on which the other spins' couplings largely cancel, and no order was obtained that differs only in that these alternate."]}, "run_times": {"this_property": ["r²SCAN single point with band energies, 5 runs (9 atoms, 816 k-points, spin-polarised): from 17 s (bands at 72 k-points) to 53 s (bands at 544 k-points) on 16 vCPUs (AMD EPYC), summing to 3.0 min.", "BoltzTraP2, band interpolation and Boltzmann transport, 3 runs (9 atoms, 13 bands): from 7 s (72 irreducible k-points) to 10 s (544 irreducible k-points) on 4 vCPUs (AMD EPYC), summing to 25 s.", "Together these used 49 vCPU-minutes."]}}